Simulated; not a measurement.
{"formula": "TlHgCl3", "space_group": "Pnma", "property": "phonon spectrum", "method": {"name": "harmonic phonons by finite displacements in r²SCAN+rVV10", "program": "The DFT code for the forces and phonopy 4.13 for the interpolation, with our own scripts for the force constants and sums", "known_error": "In our tests of r²SCAN on insulators without moments, the highest optical frequency at Γ, without any longitudinal shift, was typically 1.3% from the measured one (91 crystals) and the entropy at 298 K 1.2% (62), with nine in ten within about 6 and 4%, but one soft polar mode was 30% too low."}, "notes": ["The force constants are from frozen waves at 8 distinct wavevectors, on a superlattice that is at least 8 Å across.", "The LO–TO splitting is from Born charges and ε∞ found by perturbation theory with r²SCAN.", "On a superlattice under 10 Å across the displacements may be off by 5% or more, since it has few of the long waves on which they rest.", "The sums over the modes are given whether or not the crystal survives to each temperature, and leave out anharmonicity and thermal expansion.", "An instability between the calculated wavevectors could be missed, as could a weak one to a uniform strain.", "The Debye temperature is that of a Debye spectrum with the same mean frequency, and can lie far from the usual one, which rests on the sound waves.", "The dispersion's lines are in the reciprocal axes of the conventional cell, and run from Γ up to the wave that doubles the primitive cell. A point with * is interpolated, which is least sure for the lowest branches, and can make a real mode imaginary. At ζ = 0 the longitudinal modes have their shift for that direction. On a superlattice under 10 Å across, a low mode with * can be off by half or more, as one was in our test of HfVGe.", "Wavevectors q are in the reciprocal axes of the conventional cell.", "The vibrations are calculated without spin–orbit coupling, which can shift them with such heavy atoms.", "The remaining notes are on the crystal's structure and ground state.", "Without spin–orbit coupling, the gap in r²SCAN+rVV10 of a halide of Tl or Pb is typically about 10% too narrow."], "structure": {"cell": {"a": 8.911, "b": 4.275, "c": 14.072}, "sites": [["Tl", "4c", 0.0601, 0.25, 0.1704], ["Hg", "4c", 0.3268, 0.25, 0.95], ["Cl", "4c", 0.2201, 0.25, 0.7909], ["Cl", "4c", 0.3441, 0.25, 0.5134], ["Cl", "4c", 0.4594, 0.25, 0.1044]], "relaxed_in": "r²SCAN+rVV10", "starting_structure": "a calculated one from the Materials Project"}, "values": {"has_imaginary_modes": false, "highest_frequency_cm-1": 285, "optical_frequencies_at_gamma_cm-1": [22, 25, 27, 28, 30, 32, 33, 33, 35, 36, 36, 37, 45, 46, 48, 52, 53, 55, 61, 69, 71, 72, 80, 81, 85, 87, 87, 88, 96, 97, 98, 98, 99, 111, 116, 116, 118, 118, 129, 137, 140, 144, 145, 147, 152, 159, 168, 168, 169, 236, 236, 242, 245, 266, 279, 281, 285], "frequencies_at_zone_boundary_cm-1": {"q = (0, 0, 1/2)": [14, 14, 14, 14, 29, 29, 30, 30, 32, 32, 34, 34, 34, 34, 37, 37, 48, 48, 51, 51, 62, 62, 72, 72, 73, 73, 82, 82, 93, 93, 93, 93, 98, 98, 101, 101, 114, 114, 117, 117, 131, 131, 138, 138, 144, 144, 152, 152, 165, 165, 168, 168, 236, 236, 244, 244, 281, 281, 283, 283], "q = (1/2, 0, 0)": [20, 20, 25, 25, 25, 25, 27, 27, 30, 30, 32, 32, 36, 36, 37, 37, 50, 50, 55, 55, 60, 60, 67, 67, 78, 78, 81, 81, 90, 90, 99, 99, 101, 101, 104, 104, 108, 108, 117, 117, 135, 135, 138, 138, 154, 154, 157, 157, 164, 164, 166, 166, 234, 234, 246, 246, 271, 271, 285, 285], "q = (1/2, 0, 1/2)": [20, 20, 23, 23, 26, 26, 26, 26, 30, 30, 33, 33, 37, 37, 41, 41, 46, 46, 54, 54, 62, 62, 67, 67, 79, 79, 81, 81, 88, 88, 100, 100, 101, 101, 103, 103, 108, 108, 115, 115, 137, 137, 139, 139, 154, 154, 159, 159, 160, 160, 164, 164, 233, 233, 246, 246, 274, 274, 283, 283], "q = (0, 1/2, 0)": [26, 26, 30, 30, 31, 31, 32, 32, 37, 37, 39, 39, 41, 41, 42, 42, 52, 52, 60, 60, 61, 61, 64, 64, 78, 78, 85, 85, 86, 86, 94, 94, 98, 98, 111, 111, 112, 112, 118, 118, 120, 120, 123, 123, 142, 142, 151, 151, 176, 176, 179, 179, 238, 238, 242, 242, 273, 273, 274, 274], "q = (0, 1/2, 1/2)": [27, 27, 29, 29, 30, 30, 32, 32, 37, 37, 38, 38, 41, 41, 43, 43, 53, 53, 59, 59, 62, 62, 63, 63, 78, 78, 85, 85, 87, 87, 91, 91, 104, 104, 109, 109, 116, 116, 116, 116, 121, 121, 123, 123, 140, 140, 150, 150, 175, 175, 180, 180, 239, 239, 241, 241, 273, 273, 274, 274], "q = (1/2, 1/2, 0)": [28, 28, 28, 28, 34, 34, 34, 34, 39, 39, 39, 39, 41, 41, 41, 41, 49, 49, 49, 49, 65, 65, 65, 65, 80, 80, 80, 80, 90, 90, 90, 90, 105, 105, 105, 105, 108, 108, 108, 108, 125, 125, 125, 125, 161, 161, 161, 161, 167, 167, 167, 167, 240, 240, 240, 240, 274, 274, 274, 274], "q = (1/2, 1/2, 1/2)": [28, 28, 28, 28, 34, 34, 34, 34, 37, 37, 37, 37, 42, 42, 42, 42, 50, 50, 50, 50, 64, 64, 64, 64, 81, 81, 81, 81, 90, 90, 90, 90, 105, 105, 105, 105, 108, 108, 108, 108, 125, 125, 125, 125, 162, 162, 162, 162, 166, 166, 166, 166, 240, 240, 240, 240, 274, 274, 274, 274]}, "dispersion_cm-1": {"(ζ, 0, 0)": {"ζ = 0": [0, 0, 0, 22, 25, 27, 28, 30, 32, 33, 33, 35, 37, 37, 37, 46, 47, 50, 53, 53, 55, 61, 69, 71, 72, 80, 85, 87, 87, 88, 96, 97, 98, 98, 99, 111, 116, 116, 118, 118, 128, 134, 137, 140, 144, 145, 152, 159, 167, 168, 168, 169, 236, 236, 243, 245, 266, 279, 285, 285], "ζ = 1/4*": [11, 14, 17, 24, 25, 27, 28, 29, 30, 32, 32, 34, 34, 37, 37, 44, 47, 52, 52, 54, 57, 61, 70, 70, 72, 80, 82, 84, 89, 93, 94, 98, 99, 100, 101, 110, 111, 114, 117, 117, 132, 135, 137, 140, 149, 150, 154, 159, 166, 166, 167, 167, 234, 235, 244, 246, 267, 276, 285, 285], "ζ = 1/2": [20, 20, 25, 25, 25, 25, 27, 27, 30, 30, 32, 32, 36, 36, 37, 37, 50, 50, 55, 55, 60, 60, 67, 67, 78, 78, 81, 81, 90, 90, 99, 99, 101, 101, 104, 104, 108, 108, 117, 117, 135, 135, 138, 138, 154, 154, 157, 157, 164, 164, 166, 166, 234, 234, 246, 246, 271, 271, 285, 285]}, "(0, ζ, 0)": {"ζ = 0": [0, 0, 0, 22, 25, 27, 28, 30, 32, 33, 33, 35, 36, 37, 37, 45, 46, 48, 53, 53, 55, 61, 71, 72, 80, 81, 85, 87, 87, 88, 96, 97, 97, 98, 99, 111, 116, 116, 118, 118, 119, 129, 137, 140, 144, 147, 152, 159, 168, 168, 169, 186, 236, 236, 242, 245, 266, 279, 281, 285], "ζ = 1/4*": [24, 25, 27, 29, 30, 31, 31, 32, 36, 36, 38, 38, 41, 42, 42, 45, 51, 52, 53, 56, 56, 58, 65, 68, 84, 85, 87, 90, 90, 92, 93, 94, 97, 98, 98, 104, 107, 109, 110, 122, 126, 127, 133, 133, 146, 151, 155, 155, 160, 162, 180, 188, 235, 237, 241, 246, 268, 276, 276, 281], "ζ = 1/2": [26, 26, 30, 30, 31, 31, 32, 32, 37, 37, 39, 39, 41, 41, 42, 42, 52, 52, 60, 60, 61, 61, 64, 64, 78, 78, 85, 85, 86, 86, 94, 94, 98, 98, 111, 111, 112, 112, 118, 118, 120, 120, 123, 123, 142, 142, 151, 151, 176, 176, 179, 179, 238, 238, 242, 242, 273, 273, 274, 274]}, "(0, 0, ζ)": {"ζ = 0": [0, 0, 0, 22, 25, 27, 28, 30, 32, 33, 33, 35, 36, 37, 37, 45, 46, 48, 53, 55, 58, 61, 69, 71, 72, 80, 81, 85, 87, 87, 96, 97, 98, 98, 99, 110, 111, 116, 116, 118, 118, 129, 140, 144, 144, 145, 147, 159, 160, 168, 168, 169, 236, 236, 242, 247, 279, 281, 285, 285], "ζ = 1/4*": [7, 8, 15, 20, 20, 29, 31, 31, 31, 33, 34, 35, 35, 37, 37, 41, 47, 48, 51, 54, 60, 62, 70, 71, 72, 77, 81, 84, 90, 90, 95, 96, 98, 98, 100, 105, 113, 115, 116, 118, 123, 132, 137, 143, 144, 145, 148, 155, 163, 167, 168, 169, 236, 236, 243, 246, 280, 282, 284, 284], "ζ = 1/2": [14, 14, 14, 14, 29, 29, 30, 30, 32, 32, 34, 34, 34, 34, 37, 37, 48, 48, 51, 51, 62, 62, 72, 72, 73, 73, 82, 82, 93, 93, 93, 93, 98, 98, 101, 101, 114, 114, 117, 117, 131, 131, 138, 138, 144, 144, 152, 152, 165, 165, 168, 168, 236, 236, 244, 244, 281, 281, 283, 283]}}, "density_of_states": {"bin_width_cm-1": 20, "percent_of_modes": [1, 20, 13, 7, 15, 11, 6, 6, 6, 1, 0, 3, 3, 5, 1]}, "mean_frequency_cm-1": 107, "mean_frequency_by_element_cm-1": {"Tl": 41, "Hg": 65, "Cl": 143}, "debye_temperature_of_the_mean_frequency_K": 205, "widest_gap_cm-1": 45, "branch_groups": [{"branches": 52, "range_cm-1": [0, 188], "kinetic_energy_percent": {"Cl": 55, "Tl": 23, "Hg": 21}}, {"branches": 4, "range_cm-1": [233, 247], "kinetic_energy_percent": {"Cl": 99}}, {"branches": 4, "range_cm-1": [266, 285], "kinetic_energy_percent": {"Cl": 80, "Hg": 20}}], "zero_point_energy_meV_per_atom": 19.9, "vibrational_free_energy_meV_per_atom": {"50 K": 17, "100 K": 8, "200 K": -25, "298 K": -69, "600 K": -249, "1000 K": -548}, "vibrational_entropy_J_per_K_mol_atoms": {"50 K": 11.6, "100 K": 23.4, "200 K": 38.6, "298 K": 48.1, "600 K": 65.2, "1000 K": 77.9}, "isochoric_heat_capacity_J_per_K_mol_atoms": {"50 K": 13.8, "100 K": 19.9, "200 K": 23.3, "298 K": 24.2, "600 K": 24.7, "1000 K": 24.9}, "isochoric_specific_heat_at_298_K_J_per_g_K": 0.236, "mean_on_site_force_constant_N_per_m": {"Tl": 24, "Hg": 97, "Cl": 52}, "rms_displacement_along_one_axis_at_298_K_Å": {"Tl": 0.178, "Hg": 0.163, "Cl": 0.162}, "rms_displacement_along_one_axis_at_0_K_Å": {"Tl": 0.048, "Hg": 0.045, "Cl": 0.066}, "rms_displacement_by_axis_at_298_K_Å": {"Tl": {"a": 0.195, "b": 0.173, "c": 0.164}, "Hg": {"a": 0.178, "b": 0.163, "c": 0.148}, "Cl": {"a": 0.169, "b": 0.167, "c": 0.149}}}, "ground_state": {"method": "r²SCAN+rVV10", "program": "dft", "energy_above_hull_meV_per_atom": 0, "magnetic_order": "none"}, "notes_on_the_results": {"notes": ["The optical frequencies at Γ are without the shift of the longitudinal modes, which takes none above the highest.", "The zone's boundary is listed only where a wave doubles the cell. The softest mode there has 43% of its kinetic energy on Tl, 39% on Hg and 18% on Cl, and moves the atoms mostly along a."]}, "run_times": {"this_property": ["r²SCAN+rVV10 single point (20 atoms, 48 k-points): 33 s on 4 vCPUs (AMD EPYC).", "r²SCAN+rVV10 single point, 82 runs: from 15 s (20 atoms, 48 k-points) to 60 s (40 atoms, 24 k-points) on 16 vCPUs, summing to 41 min.", "r²SCAN DFPT permittivity and Born charges with their ground state (20 atoms, 36 k-points, further k-points of its own for the field's response): 20 s on 16 vCPUs (AMD EPYC).", "phonopy, phonon spectrum and thermal properties from given force constants (20 atoms): 3 s on 4 vCPUs (AMD EPYC).", "phonopy, phonon density of states from given force constants (20 atoms): 2 s on 4 vCPUs (AMD EPYC).", "phonopy, phonon dispersion from given force constants (20 atoms): 1 s on 4 vCPUs (AMD EPYC).", "Together these used 11 vCPU-hours."]}}